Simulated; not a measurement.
{"formula": "Li3Bi2NpSe6", "space_group": "C2/m", "property": "altermagnetism and spin splitting", "method": {"name": "r²SCAN", "program": "dft", "known_error": "Its classing of a given order agreed with a second analysis for all 137 antiferromagnets in our tests, so it is as sure as the calculated order and structure."}, "notes": ["These values belong to the calculated collinear order, which may well not be the real one, and another order would have others.", "In the calculated order, spins are parallel out to 7.01 Å, and opposed in all of the Np–Np pairs at 7.16 Å and in half at 7.18 Å. The real crystal's pattern can be another.", "The values leave out spin–orbit coupling.", "The remaining notes are on the crystal's structure and ground state.", "A partly filled 5f shell has several states in r²SCAN, and a calculation can end in one that is up to 0.1 eV per atom above the lowest, with another gap and another ranking of the magnetic orders.", "The moments on neptunium are the spins alone, without the orbital moment, which opposes the spin and is usually as large or larger. The real moments on neptunium, and their order, may be quite different, or they may vanish.", "r²SCAN puts the filled 5f levels of neptunium too high and the empty ones too low, so the real gap may be much wider than r²SCAN's.", "The ground state's band edges weren't searched for again with spin–orbit coupling, so its gap with that may be too wide. The ground state's two gaps alone don't show whether spin–orbit coupling has inverted the bands.", "With spin–orbit coupling a gap in r²SCAN is usually too narrow, unless the bands are inverted, so it needn't be nearer the real one than the gap without.", "r²SCAN can choose the wrong magnetic order, or give one to a crystal that really has none."], "caution": "The crystal's structure or ground state is in some doubt; see the notes after the results.", "structure": {"cell": {"a": 7.16, "b": 12.438, "c": 7.01, "beta": 109.56}, "sites": [["Li", "2a", 0, 0, 0], ["Li", "4g", 0, 0.3192, 0], ["Bi", "4h", 0, 0.1652, 0.5], ["Np", "2d", 0, 0.5, 0.5], ["Se", "4i", 0.2513, 0, 0.762], ["Se", "8j", 0.2477, 0.1666, 0.2391]], "relaxed_in": "r²SCAN", "starting_structure": "a calculated one from the Alexandria database"}, "values": {"is_altermagnet": false, "largest_spin_moment_within_a_sphere_μB": 3.74}, "ground_state": {"method": "r²SCAN", "program": "dft", "energy_above_hull_meV_per_atom": 4, "magnetic_order": "antiferromagnetic", "kind_of_order_is_decided_in_this_method": false}, "notes_on_the_results": {"notes": ["It isn't an altermagnet, since a translation takes one spin's atoms to the other's, which makes the two spins' bands the same at every k-point. None of the orders that were searched is one.", "The remaining notes are on the crystal's structure and ground state.", "Its orders lie further apart than couplings of spins could put them, mostly by their fillings of the 5f orbitals, so the order is in doubt."]}}